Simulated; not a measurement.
{"property": "core-level binding energies and their shifts (XPS)", "surface": "α-cristobalite SiO₂(101) with 4.9 single silanols per nm²", "species": "What this step leaves on the surface.", "step": "Co-reactant's ligand exchange, on α-cristobalite SiO₂(101) with 4.9 single silanols per nm²: first AlEt₃ monomer binds at O–H and loses Et as C₂H₆; and in this step H₂O replaces the grafted group's Et with OH, releasing C₂H₆", "equation": "O–AlEt₂* + H₂O → O–AlEt(OH)* + C₂H₆", "notation": "A star marks what is bound to the surface. The atoms before a grafted atom count the surface's hydrogens that its ligands have taken, and it may be bonded to more. Et is ethyl.", "molecules": ["AlEt₃, triethylaluminium", "H₂O, water", "C₂H₆, ethane"], "structure_from": "r²SCAN+rVV10 in our DFT code relaxed it, after a search with a learned potential. In that functional the step's energy is -1.98 eV, where a negative one is downhill. That doesn't show that the step occurs, and the product may have lower forms.", "series": ["Core levels after a step on several surfaces: first AlEt₃ monomer binds at X–H and loses Et as C₂H₆; and in this step H₂O replaces the grafted group's Et with OH, releasing C₂H₆, changing the surface", "Core levels after a step on α-cristobalite SiO₂(101) with 4.9 single silanols per nm²: first MEt₃ binds at O–H and loses Et as C₂H₆; and in this step H₂O replaces the grafted group's Et with OH, releasing C₂H₆, changing the central atom M", "Core levels after a step on α-cristobalite SiO₂(101) with 4.9 single silanols per nm²: first AlL₃ binds at O–H and loses L as HL; and in this step H₂O replaces the grafted group's L with OH, releasing HL, changing the ligand L", "Core levels after a step on α-cristobalite SiO₂(101) with 4.9 single silanols per nm²: first a precursor of Al binds at O–H and loses Et as C₂H₆; and in this step H₂O replaces the grafted group's Et with OH, releasing C₂H₆, changing the rest of the precursor", "Core levels after a step on α-cristobalite SiO₂(101) with 4.9 single silanols per nm²: first AlEt₃ monomer binds at O–H and loses Et as C₂H₆; and in this step HY replaces the grafted group's Et with Y, releasing C₂H₆, changing the molecule HY", "Core levels after a step on α-cristobalite SiO₂(101) with 4.9 single silanols per nm²: H₂O replaces one Et of grafted AlEt₃ monomer after another, changing the number of ligands already replaced"], "slab": "The slab was cut from the bulk crystal, with two sheets of tetrahedra. Its lowest layers are held at the bulk's places, and their cut bonds are capped with H. Its top was annealed with the learned potential PET-MAD-S 1.6, and r²SCAN+rVV10 then chose among several forms. Here its cell has 65 O, 32 Si, 21 H, Al and 2 C in all, on 1.63 nm², which makes 0.61 of the added species per nm².", "definition": "A binding energy is the energy that takes one electron out of that atom's core shell, with the other electrons relaxed and the nuclei held, as in the main line of an X-ray photoelectron spectrum (XPS). It counts from the clean face's vacuum level, with the substrate's own lines held where they are on the clean face, as spectra are aligned in practice. A measured spectrum counts from the sample's Fermi level, and so lies several eV lower, so it's the distances between the lines here, the substrate's included, that compare with one. A shift is this line less the other, so that a positive one is a higher binding energy. Its initial-state part is the change in the depth of the shell's Kohn–Sham level without a hole, and its final-state part is the rest, which is negative where the hole is better screened. Satellites, multiplets and vibrations are left out.", "method": "Plane-wave PAW DFT in VASP 6.6.1, in r²SCAN, HSE06 and PBEsol, all on that one structure, with a cutoff of 450 eV, real-space projectors, Gaussian smearing of 0.05 eV, the Γ point, and the Coulomb kernel cut off across the vacuum. The PAW files are O, Si_GW, H, Al_GW and C. Each energy is the difference of two self-consistent total energies, with and without the hole (ΔSCF). The hole is spherical and has no spin, and the rest of the core is frozen. The runs have no spin. The electron leaves the slab. Our own classical correction turns the thin slab, with a hole in every cell, into a thick solid with one hole. It treats the hole as a charge in a layered dielectric (after Komsa and Pasquarello, Phys. Rev. Lett. 110, 095505, 2013), whose permittivity is the slab's own answer to a field in r²SCAN. With a hole the bands' fillings are held, with few or no empty bands, so VASP's warnings of too few bands and of their order are expected. The energy is minimised until a step gains under 3 meV, or for at most 16 steps (twice, if those still gain over 30), in PBEsol from the ground state's orbitals, and then in each other functional from the last one's. That aims at the state which grows out of the ground state, though where the hole pulls an empty level down, electrons can drift into it. Charges are Bader's, from critic2, and count the hole's own. They're only a rough guide to a shift, since a hole makes its atom's basin swell, and the border between two atoms of one element moves easily. So a species' gain of Bader electrons overstates what the hole draws from the slab, most of all where its atom is bonded to the surface. A bond here is a distance within about 0.4 Å of the sum of two covalent radii. For H that is 0.3 Å, so a line's fragment may be named without an H that bridges to the surface.", "scale": "The calculation gives only differences, so each functional is made to match one measured line of each element, which no shift depends on: Al 2p3/2 at 72.7 eV from the Fermi level in aluminium (as given by Preobrajenski et al., 2021), with HSE06 made to match r²SCAN on AlCl3 gas instead; O 1s at 539.9 eV in H2O gas (as given by Ozaki et al., 2016); C 1s at 290.84 eV in CH4 gas (as given by Wang and Chong, 2025); Si 2p3/2 at 107.1 eV in SiH4 gas (our estimate from the 107.3 eV that Ozaki et al., 2016 give for Si 2p, which we take for the doublet's centre). ", "known_errors": "Our lab check was on OH, water and small molecules on oxides, half of them on TiO₂. r²SCAN missed 14 measured shifts between two lines of one element in one sample by 0.30 eV on average, or 11% of their mean size (HSE06 by 0.31 eV and PBEsol by 0.29 eV), and by 1.1 at most, and had the right sign in 14 of the 14 of 0.2 eV or more. It missed 4 distances between lines of unlike elements by 0.34 eV on average, or 0.16% (HSE06 by 0.26 eV and PBEsol by 0.53 eV), and by 0.5 at most. That met our own marks. It had no case like this one, with such a species on this sort of substrate, so these values' errors may be larger. The scale of Al is set in a metallic crystal, and carries over to other materials less well. On such scales r²SCAN's binding energies of gases were off from measurements by -0.1 to +0.1 eV for Sn, -1.2 to -0.3 eV for Ti, -1.1 to -0.3 eV for Cr, +0.3 to +0.4 eV for Fe and +0.2 to +0.9 eV for Co (at most 0.3%), and no other element was tested. A distance between such a line and another element's has that error too, and shifts between like compounds should be surer. On the molecules by which we chose the PAW files, r²SCAN's shifts differed on average from those of all-electron PySCF, whose whole core relaxes, by 0.15 eV for Al (6%; 6 molecules; 0.09 eV in the final-state part alone), 0.03 eV for O (2%; 8 molecules; 0.05 eV in the final-state part alone), 0.05 eV for C (1%; 10 molecules; 0.03 eV in the final-state part alone) and 0.18 eV for Si (7%; 6 molecules; 0.11 eV in the final-state part alone). In tests on a few insulators and semiconductors, a line moved by 0.03 eV on average and 0.16 at most with the holes twice as far apart, at the same coverage (21 holes, in PBEsol); by 0.03 eV on average and 0.10 at most with a thicker slab (9 holes, in PBEsol); by 0.01 eV on average and 0.08 at most with a finer k-mesh (15 holes, in PBEsol); by 0.03 eV on average and 0.13 at most with a cutoff of 600 eV and exact projectors (9 holes, in r²SCAN). Between our thin slabs of one compound, the distance of the substrate's own lines from each other varies by up to about 0.4 eV (0.7 in SrTiO₃). No shift of a surface species from a free molecule was checked against measurements, and such a one also has the error of the face's vacuum level. The lines are for this coverage, and include the field of the species in the other cells. In three PBEsol tests outside metals, a quarter of the coverage moved a line by 0.14 to 0.37 eV, or 14 to 27% of the species' change to the vacuum level. A line also depends on its structure: bonds 0.02 Å shorter moved one molecule's Hf 4f by 0.22 eV.", "substrate": {"about": "Its own lines are of a hole on one atom near the clean slab's middle, which is only 4 Å under its outermost atoms, moved by their initial-state shifts to the mean of that element's atoms there.", "binding_energy_eV": {"Si 2p3/2": {"r²SCAN": 108.64, "HSE06": 108.69, "PBEsol": 108.4}, "O 1s": {"r²SCAN": 537.97, "HSE06": 537.95, "PBEsol": 537.94}}, "electronic_permittivity_in_the_slab's_middle_in_r²SCAN": 2.2, "change_of_the_vacuum_level_from_the_clean_face's_in_r²SCAN_eV": -0.17}, "lines": [{"line": "Al 2p3/2", "atom": "Al1", "which_is": "Al in C2H6AlO, bonded to O and C, and to 2 O of the surface", "atoms_like_it_with_itself": 1, "bond_lengths_ang": {"O": [1.74], "C": [1.95], "surface O": [1.73, 1.99]}, "height_over_the_clean_face's_outermost_heavy_atom_ang": 0.9, "binding_energy_eV": {"r²SCAN": 79.53, "HSE06": 79.51, "PBEsol": 79.38}, "shifts": [{"from": "free AlEt3's Al bonded to 3 C", "eV": {"r²SCAN": 0.63, "HSE06": 0.63, "PBEsol": 0.51}, "initial-state_part_in_r²SCAN_eV": 0.92, "final-state_part_in_r²SCAN_eV": -0.29}], "in_r²SCAN": {"bader_charge_without_and_with_the_hole_e": [2.42, 2.73], "species'_gain_of_bader_electrons_with_the_hole": 0.24, "correction_for_the_hole's_images_already_included_eV": 2.16}}, {"line": "O 1s", "atom": "O2", "which_is": "O in C2H6AlO, bonded to H and Al", "atoms_like_it_with_itself": 1, "bond_lengths_ang": {"H": [0.96], "Al": [1.74]}, "hydrogen_bonds": ["accepted from O, 1.64 Å from the H"], "height_over_the_clean_face's_outermost_heavy_atom_ang": 1.2, "binding_energy_eV": {"r²SCAN": 537.68, "HSE06": 537.63, "PBEsol": 537.69}, "shifts": [{"from": "the substrate's own line", "eV": {"r²SCAN": -0.29, "HSE06": -0.33, "PBEsol": -0.25}, "initial-state_part_in_r²SCAN_eV": -0.8, "final-state_part_in_r²SCAN_eV": 0.51}, {"from": "free H2O's O bonded to 2 H", "eV": {"r²SCAN": -2.22, "HSE06": -2.27, "PBEsol": -2.21}, "initial-state_part_in_r²SCAN_eV": -0.22, "final-state_part_in_r²SCAN_eV": -2.0}], "in_r²SCAN": {"bader_charge_without_and_with_the_hole_e": [-1.44, -0.82], "species'_gain_of_bader_electrons_with_the_hole": 0.12, "correction_for_the_hole's_images_already_included_eV": 2.19}}, {"line": "C 1s", "atom": "C3", "which_is": "C in C2H6AlO, bonded to 2 H, C and Al", "atoms_like_it_with_itself": 1, "bond_lengths_ang": {"H": [1.1, 1.1], "C": [1.54], "Al": [1.95]}, "height_over_the_clean_face's_outermost_heavy_atom_ang": 2.2, "binding_energy_eV": {"r²SCAN": 289.06, "HSE06": 289.13, "PBEsol": 289.19}, "shifts": [{"from": "free AlEt3's C bonded to 2 H, C and Al", "eV": {"r²SCAN": -0.3, "HSE06": -0.27, "PBEsol": -0.29}, "initial-state_part_in_r²SCAN_eV": 0.12, "final-state_part_in_r²SCAN_eV": -0.42}], "in_r²SCAN": {"bader_charge_without_and_with_the_hole_e": [-0.68, -1.32], "species'_gain_of_bader_electrons_with_the_hole": 0.09, "correction_for_the_hole's_images_already_included_eV": 2.28}}, {"line": "C 1s", "atom": "C4", "which_is": "C in C2H6AlO, bonded to 3 H and C", "atoms_like_it_with_itself": 1, "bond_lengths_ang": {"H": [1.09, 1.09, 1.09], "C": [1.54]}, "height_over_the_clean_face's_outermost_heavy_atom_ang": 1.8, "binding_energy_eV": {"r²SCAN": 289.8, "HSE06": 289.83, "PBEsol": 289.81}, "shifts": [{"from": "free AlEt3's C bonded to 3 H and C", "eV": {"r²SCAN": -0.55, "HSE06": -0.53, "PBEsol": -0.56}, "initial-state_part_in_r²SCAN_eV": 0.03, "final-state_part_in_r²SCAN_eV": -0.58}], "in_r²SCAN": {"bader_charge_without_and_with_the_hole_e": [0.01, -1.06], "species'_gain_of_bader_electrons_with_the_hole": 0.06, "correction_for_the_hole's_images_already_included_eV": 2.26}}, {"line": "O 1s", "atom": "O5", "which_is": "surface O bonded to H and Si, and to Al of the species", "atoms_like_it_with_itself": 1, "bond_lengths_ang": {"H": [0.97], "Si": [1.69], "species Al": [1.99]}, "height_over_the_clean_face's_outermost_heavy_atom_ang": -0.1, "binding_energy_eV": {"r²SCAN": 540.0, "HSE06": 539.99, "PBEsol": 539.87}, "shifts": [{"from": "the substrate's own line", "eV": {"r²SCAN": 2.03, "HSE06": 2.04, "PBEsol": 1.93}, "initial-state_part_in_r²SCAN_eV": 1.71, "final-state_part_in_r²SCAN_eV": 0.32}], "in_r²SCAN": {"bader_charge_without_and_with_the_hole_e": [-1.52, -0.93], "correction_for_the_hole's_images_already_included_eV": 2.05}}, {"line": "O 1s", "atom": "O6", "which_is": "surface O bonded to Si, and to Al of the species", "atoms_like_it_with_itself": 1, "bond_lengths_ang": {"Si": [1.59], "species Al": [1.73]}, "height_over_the_clean_face's_outermost_heavy_atom_ang": -0.3, "binding_energy_eV": {"r²SCAN": 536.76, "HSE06": 536.7, "PBEsol": 536.77}, "shifts": [{"from": "the substrate's own line", "eV": {"r²SCAN": -1.21, "HSE06": -1.25, "PBEsol": -1.17}, "initial-state_part_in_r²SCAN_eV": -1.15, "final-state_part_in_r²SCAN_eV": -0.06}], "in_r²SCAN": {"bader_charge_without_and_with_the_hole_e": [-1.62, -0.89], "correction_for_the_hole's_images_already_included_eV": 2.04}}], "agreement_of_the_functionals": {"shifts_whose_sign_they_agree_on": 7, "shifts_whose_sign_they_disagree_on": 0, "their_mean_span": "0.07 eV, or 7% of the shifts' mean size"}, "clean_face's_top_atoms'_binding_energies_in_r²SCAN_eV": ["O bonded to H and Si, 0.3 Å deep: 538.52", "O bonded to 2 Si, 1.3 Å deep: 538.13", "O bonded to 2 Si, 1.9 Å deep: 538.04", "O bonded to 2 Si, 2.9 Å deep: 537.98"], "structure": {"about": "In Å, with z along the outward normal. The atoms with lines are numbered, and the rest of the species and the slab's nearest atoms follow.", "cell_ang": [[12.857, 0.0, 0.0], [-2.052, 12.692, 0.0], [0.0, 0.0, 22.0]], "atoms": ["Al1 0.00 0.00 0.00", "O2 -0.09 1.70 0.37", "C3 0.19 -1.39 1.36", "C4 -0.45 -2.73 0.95", "O5 1.75 -0.11 -0.93", "O6 -1.21 -0.29 -1.20", "H -0.38 -3.48 1.74", "H -1.50 -2.61 0.70", "H 0.04 -3.14 0.06", "H 1.24 -1.55 1.63", "H -0.28 -1.04 2.29", "H 0.34 2.09 1.13", "H 2.11 -1.02 -0.85", "Si -1.58 -0.91 -2.61", "H -1.21 2.66 -0.33", "Si 2.18 0.70 -2.35", "O 0.87 1.57 -2.66", "O -1.13 0.16 -3.77", "O 2.42 -0.45 -3.44", "O -0.76 -2.29 -2.84", "O -1.89 3.23 -0.80", "O 2.38 -3.30 -1.22", "O -3.13 -1.32 -2.84", "O 3.47 1.65 -2.17", "O 0.59 -4.46 -2.86", "Si -0.34 1.57 -3.75", "O -1.94 -4.63 -2.18", "H 3.27 -3.39 -0.86", "Si -0.88 -3.86 -3.14", "Si 2.13 -4.07 -2.65"]}, "run_times": ["the ground state of a slab in VASP, in PBEsol and then r²SCAN and then HSE06, with its answer to a field (121 atoms): 1,269 s on 16 vCPUs (AMD EPYC).", "a core hole of a slab in VASP, in PBEsol and then r²SCAN and then HSE06, 6 runs (121 atoms): 559 to 944 s each on 16 vCPUs (AMD EPYC, Intel Xeon)."]}